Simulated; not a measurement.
{"formula": "LiIO4", "space_group": "P2_1/c", "property": "refractive index and optical absorption", "method": {"name": "r²SCAN by independent particles, moved to HSE06's gap, without excitons, local fields, phonons or spin–orbit coupling", "program": "dft", "known_error": "In our tests on 54 crystals with direct gaps over 1.2 eV, it missed the refractive index measured below the gap by 3% on average, while Abbe numbers were about a quarter too high, and absorption near the edge was often only half the measured."}, "notes": ["If p, d or f levels of I form a band edge, spin–orbit coupling mixes them, which can brighten a weak or forbidden transition, though not one that parity forbids, and can shrink the spread between polarisations.", "The remaining notes are on the crystal's structure and ground state.", "The gap in r²SCAN is typically 20 to 30% too narrow, by our tests."], "structure": {"cell": {"a": 5.264, "b": 8.531, "c": 8.355, "beta": 112.83}, "sites": [["Li", "4e", 0.0821, 0.0362, 0.333], ["I", "4e", 0.3523, 0.7048, 0.5702], ["O", "4e", 0.1313, 0.6287, 0.0208], ["O", "4e", 0.2469, 0.5787, 0.3873], ["O", "4e", 0.3032, 0.2339, 0.3724], ["O", "4e", 0.3283, 0.6024, 0.7481]], "relaxed_in": "r²SCAN", "starting_structure": "a measured one from the Crystallography Open Database"}, "values": {"refractive_index_at_long_wavelengths": 1.77, "electronic_permittivity": 3.13, "refractive_index_at_589_nm": 1.81, "refractive_index_at_589_nm_by_polarisation": {"at 48° from a": 1.79, "along b": 1.81, "at 25° from c": 1.81}, "birefringence_at_long_wavelengths": 0.015, "birefringence_at_589_nm": 0.019, "abbe_number": 28, "onset_of_direct_absorption_at_1_per_μm_eV": 4.44, "onset_above_band_gap_eV": 0.23, "onset_of_direct_absorption_at_10_per_μm_eV": 4.87, "direct_absorption_at_589_nm_per_μm": 0, "efficiency_of_an_ideal_solar_cell_0.5_μm_thick_by_direct_absorption_percent": 0.0}, "ground_state": {"method": "r²SCAN", "program": "dft", "energy_above_hull_meV_per_atom": 151, "magnetic_order": "none"}, "notes_on_the_results": {"notes": ["Every transition is moved up by 1.31 eV, which makes the least direct gap 4.30 eV, as in HSE06. The band gap in HSE06 is 4.22 eV, and without phonons nothing is absorbed between the two.", "The transition across r²SCAN's least direct gap, at Γ, is weak: its Kane energy 2|p|²/m is 0.19 eV, as a mean over polarisations. The first transition at that point whose mean Kane energy is 1 eV or more lies 0.40 eV higher.", "Some polarisation reaches 1 per μm at 4.35 eV, and at 4.64 eV all of them do, a spread of 0.29 eV. The first polarisation lies at 12° from c and the last nearly perpendicular to the bc plane, 86° apart.", "Up to 11 eV, the mean ε₂, smoothed, has peaks of 3.0 at 5.6 eV and 6.6 at 9.9 eV.", "The onsets share the error of HSE06's gap. In our tests on crystals other than halides to which it gave 4 to 6 eV, HSE06 missed 14 measured band gaps by 0.4 eV on average, nearly always too narrow, and 28 edges of absorption by as much, either way."]}, "run_times": {"this_property": ["HSE06 single point with band energies (24 atoms, 36 k-points, bands at 6 k-points): 41 s on 16 vCPUs (AMD EPYC).", "r²SCAN single point with independent-particle optics, 2 runs (24 atoms, 48 k-points): 32 s (1 k-point for the optics, 39 empty bands) and 8.3 min (74 empty bands) on 4 vCPUs (AMD EPYC).", "Together these used 46 vCPU-minutes."]}}